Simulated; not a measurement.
{"material": "amorphous Ga₀.₈Nd₀.₂O₁.₅ on monolayer WSe₂", "family": "amorphous insulators on monolayer channels", "design": {"channel": "WSe2", "host": "Ga", "guest": "Nd", "share": 0.2, "nitrogen": 0}, "what": "one periodic stack of amorphous Ga₀.₈Nd₀.₂O₁.₅ and monolayer WSe₂, with two interfaces", "formula": "Ga43Nd11W12H8O85Se24", "method": "A stack is periodic, with one perfect trigonal prismatic sheet of 12 formula units between the two faces of a film of the insulator. The film was melted and quenched alone by the learned potential PET-MAD, with every mass set to 25 u, and four hydrogens on each face, which extra anions balance (two H₂O in an oxide). Restraints kept it within 21 Å, the anions apart, and each hydrogen on an anion near its face. That potential, with D3's dispersion, laid the sheet on the film and set the stack's height. Then r²SCAN+rVV10 relaxed its atoms for up to about eight steps at Γ, and r²SCAN at one other k-point lined up the sheet and the film's middle by the potentials at their atoms. The insulator's edges are medians over 6 cells of the glass alone, which PET-MAD quenched and r²SCAN relaxed. They are from PBE0 with 1/ε∞ of exact exchange, in one snapshot of PET-MAD's zero-point and 300 K vibrations. The sheet is cut from the 2H crystal, as r²SCAN+rVV10 relaxes that. Its edges are the free sheet's in HSE06, each moved as spin–orbit coupling moves r²SCAN's. The code is our DFT code, but for the crystal, the spin–orbit shifts and the glass's ε∞, which are VASP's.", "check_against_measurements": {"summary": "This method failed its check, against 20 barriers for holes by photoemission on MoS₂ and WS₂ of one or more layers. A change of insulator was 1.31 eV off (root mean square), where 0.5 was allowed and predicting no change gives 1.28. The values were 1.0 eV off, and the worst, one each of TiO₂ and ZnO, 2.5 eV. Three changes of channel on silica were 0.95 eV off, against 0.57. Six conduction edges by internal photoemission were from 0.4 eV too low to 1.4 eV too high. These figures are from before hydrogen was tethered to the anions in the melt. The channel's gap, which the barrier for electrons subtracts, is unchecked, as are the density, the permittivity and the bonds.", "properties": {}}, "known_limit": "Where our DFT code holds a lanthanide's 4f shell in the core, it uses pslibrary's PAW files with an added f projector. That projector was set by agreement with VASP, so a repeat in VASP isn't wholly independent.", "caveats": ["The barriers rest on the dipoles of the film's faces, which the potential and the assumed amount of hydrogen set, and the standard errors leave that out. The potential feels no long-range field, and nothing keeps a film unpolarised. So a stack's barriers are for the film's middle, between faces whose own can differ by 2 eV. An insulator that is grown on a sheet may meet it quite differently, and its screening of the sheet's gap isn't included.", "A stack has a gap if r²SCAN gives it over 0.3 eV at its one k-point. The others are averaged in, and the mean is unsound if they are the majority.", "The learned potential treated Nd as La. DFT has Nd with its 4f shell in the core, so the edges leave out any 4f levels.", "By our own rule, a cell is partly crystallised if its cations' strongest Bragg peak is over half a perfect crystal's. Glassy ones have 0.15 to 0.4 of it, and some lie between.", "The hybrid's gaps of these glasses can miss those of real films by about 2 eV either way. Silica's is 9.9 eV against a measured 8.9 (Afanas'ev and Stesmans, 2000).", "The quick quench leaves defects in some films, such as molecules of water, or silicon with under four anions."], "this_stack": {"electron_barrier_ev": 0.588, "hole_barrier_ev": 2.67, "r2scan_gap_at_one_k_point_ev": 2.278}, "mean_of_all_stacks": {"electron_barrier_ev": 0.267, "hole_barrier_ev": 2.991, "percent_with_a_gap": 100.0}, "partly_crystallised": false, "strongest_bragg_peak_of_the_cations": 0.183, "closest_pair_across_without_hydrogen": {"atoms": "Se–O", "angstrom": 3.0}, "hydrogens_on_no_anion": 0, "oxygens_with_two_or_more_hydrogens": 1, "quench_ps": 15.6, "structure_from_learned_potential": {"lattice_angstrom": [[11.424, 0.0, 0.0], [-5.712, 9.894, 0.0], [0.0, 0.0, 25.776]], "sites_fractional": [["W", 0.1502, 0.6684, 0.0628], ["Se", 0.8162, 0.3348, 0.0006], ["Se", 0.8149, 0.335, 0.1265], ["W", 0.3173, 0.0014, 0.0615], ["Se", 0.9837, 0.6674, 0.9977], ["Se", 0.9839, 0.6701, 0.1269], ["W", 0.1502, 0.1683, 0.0616], ["Se", 0.8158, 0.8345, 0.997], ["Se", 0.8176, 0.8345, 0.1267], ["W", 0.3173, 0.5012, 0.0629], ["Se", 0.9819, 0.1677, 0.998], ["Se", 0.9833, 0.1663, 0.1271], ["W", 0.4826, 0.834, 0.063], ["Se", 0.1507, 0.5012, 0.9989], ["Se", 0.1503, 0.5016, 0.1276], ["W", 0.4832, 0.3346, 0.062], ["Se", 0.1505, 0.0016, 0.9967], ["Se", 0.1511, 0.0021, 0.1251], ["W", 0.6498, 0.6683, 0.0621], ["Se", 0.3174, 0.3359, 0.9976], ["Se", 0.3165, 0.3334, 0.1267], ["W", 0.8161, 0.0005, 0.0626], ["Se", 0.4828, 0.6679, 0.998], ["Se", 0.4838, 0.6679, 0.1274], ["W", 0.6476, 0.166, 0.0631], ["Se", 0.3169, 0.8334, 0.9978], ["Se", 0.3161, 0.8357, 0.1272], ["W", 0.8167, 0.5036, 0.0627], ["Se", 0.4842, 0.1682, 0.9971], ["Se", 0.4816, 0.1675, 0.127], ["W", 0.9836, 0.8351, 0.0615], ["Se", 0.6504, 0.5019, 0.9976], ["Se", 0.6492, 0.5019, 0.1265], ["W", 0.984, 0.3341, 0.0633], ["Se", 0.6491, 0.9999, 0.9987], ["Se", 0.6498, 0.0008, 0.1276], ["Ga", 0.6437, 0.5682, 0.2685], ["Ga", 0.3977, 0.8959, 0.8338], ["O", 0.6951, 0.8891, 0.6348], ["O", 0.6977, 0.4269, 0.8411], ["O", 0.1009, 0.6839, 0.3939], ["O", 0.138, 0.271, 0.2465], ["Ga", 0.1433, 0.001, 0.6139], ["O", 0.9144, 0.0486, 0.2715], ["O", 0.0058, 0.8268, 0.4363], ["O", 0.3869, 0.3004, 0.8677], ["Ga", 0.2982, 0.8497, 0.5673], ["O", 0.9478, 0.2064, 0.5313], ["O", 0.9758, 0.8637, 0.6271], ["O", 0.0336, 0.6464, 0.2587], ["Nd", 0.9491, 0.19, 0.624], ["O", 0.2715, 0.9438, 0.6185], ["Nd", 0.7114, 0.3449, 0.6492], ["Ga", 0.6213, 0.4956, 0.4102], ["Ga", 0.9227, 0.1531, 0.7511], ["O", 0.085, 0.1788, 0.7822], ["O", 0.9572, 0.4126, 0.8944], ["Nd", 0.6878, 0.2294, 0.8022], ["Ga", 0.6108, 0.3014, 0.5121], ["Ga", 0.5947, 0.7093, 0.6168], ["Ga", 0.0382, 0.3619, 0.8457], ["O", 0.8221, 0.722, 0.7881], ["O", 0.7663, 0.9851, 0.7491], ["Ga", 0.5854, 0.0355, 0.4313], ["O", 0.3043, 0.4111, 0.5131], ["Ga", 0.8065, 0.9909, 0.4171], ["O", 0.2643, 0.0194, 0.4068], ["O", 0.8428, 0.6731, 0.5337], ["O", 0.2417, 0.1253, 0.6669], ["O", 0.394, 0.6237, 0.3142], ["O", 0.2417, 0.9044, 0.3157], ["O", 0.2489, 0.8958, 0.5055], ["Ga", 0.4703, 0.3028, 0.733], ["O", 0.4335, 0.36, 0.4022], ["O", 0.714, 0.4565, 0.2475], ["Ga", 0.6385, 0.3486, 0.312], ["O", 0.7064, 0.8692, 0.3629], ["O", 0.9872, 0.0819, 0.6935], ["O", 0.9283, 0.3471, 0.2373], ["Nd", 0.3551, 0.325, 0.5951], ["Ga", 0.2455, 0.5124, 0.4772], ["Nd", 0.9082, 0.3681, 0.3999], ["O", 0.0339, 0.3243, 0.3407], ["O", 0.9144, 0.9408, 0.8491], ["O", 0.7272, 0.7551, 0.2641], ["O", 0.431, 0.9021, 0.3962], ["Nd", 0.8388, 0.839, 0.7041], ["O", 0.9353, 0.7899, 0.3246], ["O", 0.5827, 0.6059, 0.8747], ["O", 0.5821, 0.3172, 0.5812], ["Ga", 0.4789, 0.5416, 0.7196], ["Ga", 0.3449, 0.0605, 0.474], ["O", 0.6252, 0.4987, 0.3354], ["O", 0.1786, 0.3618, 0.6246], ["Ga", 0.6815, 0.6323, 0.5024], ["O", 0.8539, 0.4638, 0.7546], ["Ga", 0.8478, 0.902, 0.3192], ["O", 0.4567, 0.0791, 0.8384], ["O", 0.122, 0.1156, 0.5693], ["O", 0.7066, 0.1814, 0.8953], ["O", 0.0727, 0.9223, 0.7466], ["Nd", 0.4841, 0.7181, 0.3948], ["O", 0.149, 0.6786, 0.5707], ["Ga", 0.9285, 0.3536, 0.5267], ["O", 0.9017, 0.5833, 0.6417], ["Ga", 0.5947, 0.9738, 0.6283], ["Ga", 0.5431, 0.4483, 0.846], ["Ga", 0.5181, 0.7995, 0.5168], ["Nd", 0.2741, 0.3847, 0.3328], ["Ga", 0.3333, 0.0914, 0.3356], ["O", 0.1319, 0.567, 0.6833], ["O", 0.4933, 0.9197, 0.6896], ["Ga", 0.0101, 0.8592, 0.8141], ["Ga", 0.1046, 0.0971, 0.2588], ["O", 0.2298, 0.1579, 0.3137], ["Nd", 0.3231, 0.9739, 0.711], ["Nd", 0.0365, 0.6799, 0.4899], ["Ga", 0.0606, 0.0029, 0.4211], ["O", 0.5605, 0.2075, 0.7236], ["O", 0.7618, 0.1294, 0.4082], ["O", 0.8147, 0.5411, 0.4117], ["Ga", 0.86, 0.6923, 0.604], ["O", 0.641, 0.6594, 0.4361], ["O", 0.7083, 0.6535, 0.6411], ["O", 0.282, 0.4963, 0.4094], ["O", 0.1622, 0.0177, 0.8531], ["Ga", 0.046, 0.5673, 0.6222], ["O", 0.5318, 0.1322, 0.4713], ["Ga", 0.0636, 0.108, 0.8484], ["Ga", 0.2538, 0.8475, 0.3823], ["O", 0.5916, 0.7222, 0.7409], ["O", 0.1306, 0.2811, 0.8796], ["Ga", 0.8895, 0.4829, 0.2638], ["Ga", 0.3372, 0.1411, 0.8368], ["O", 0.8907, 0.224, 0.8141], ["Ga", 0.3443, 0.3178, 0.4638], ["O", 0.9385, 0.3957, 0.596], ["Ga", 0.5805, 0.879, 0.7392], ["O", 0.5124, 0.1803, 0.326], ["O", 0.0062, 0.6962, 0.8333], ["O", 0.4742, 0.8786, 0.5725], ["O", 0.2995, 0.4679, 0.734], ["O", 0.4868, 0.4013, 0.6754], ["O", 0.107, 0.5087, 0.7998], ["Ga", 0.9787, 0.2376, 0.2793], ["O", 0.1614, 0.1734, 0.453], ["Ga", 0.0402, 0.1267, 0.5085], ["O", 0.9627, 0.0281, 0.3716], ["O", 0.7119, 0.1502, 0.6238], ["Ga", 0.1599, 0.682, 0.8256], ["O", 0.6241, 0.9113, 0.4646], ["O", 0.5531, 0.9091, 0.8083], ["O", 0.3568, 0.6959, 0.4853], ["Nd", 0.6805, 0.796, 0.8369], ["Ga", 0.251, 0.4972, 0.6714], ["Ga", 0.9395, 0.7012, 0.3828], ["O", 0.0654, 0.4747, 0.4816], ["O", 0.4321, 0.5993, 0.6464], ["O", 0.5354, 0.4579, 0.7729], ["O", 0.8117, 0.3806, 0.3233], ["Ga", 0.0773, 0.816, 0.2773], ["O", 0.0829, 0.9415, 0.2335], ["O", 0.5919, 0.699, 0.5443], ["Ga", 0.0102, 0.4626, 0.7369], ["O", 0.2894, 0.7545, 0.8756], ["O", 0.5996, 0.4477, 0.485], ["O", 0.3776, 0.2109, 0.5104], ["O", 0.2677, 0.8231, 0.7786], ["Ga", 0.145, 0.1092, 0.7287], ["O", 0.4647, 0.4799, 0.2495], ["O", 0.93, 0.2913, 0.7093], ["O", 0.7891, 0.3499, 0.4924], ["Ga", 0.8333, 0.5698, 0.8043], ["O", 0.3185, 0.1613, 0.7639], ["O", 0.9111, 0.9826, 0.4713], ["H", 0.7612, 0.7914, 0.2298], ["H", 0.4254, 0.6448, 0.279], ["H", 0.9947, 0.3815, 0.2096], ["H", 0.4431, 0.4349, 0.2163], ["H", 0.7917, 0.2615, 0.9062], ["H", 0.0142, 0.4691, 0.9222], ["H", 0.6362, 0.1766, 0.9176], ["H", 0.2299, 0.3192, 0.8759]]}, "structure_after_r2scan": {"lattice_angstrom": [[11.424, 0.0, 0.0], [-5.712, 9.894, 0.0], [0.0, 0.0, 25.776]], "sites_fractional": [["W", 0.1481, 0.7324, 0.067], ["Se", 0.8146, 0.3989, 0.0028], ["Se", 0.8161, 0.3993, 0.1314], ["W", 0.3154, 0.065, 0.0666], ["Se", 0.9821, 0.7316, 0.0016], ["Se", 0.982, 0.7328, 0.1319], ["W", 0.1492, 0.2321, 0.0655], ["Se", 0.8145, 0.8976, 0.0019], ["Se", 0.8158, 0.8975, 0.1316], ["W", 0.3164, 0.5648, 0.0666], ["Se", 0.9801, 0.2302, 0.0015], ["Se", 0.9831, 0.2302, 0.1305], ["W", 0.4806, 0.8971, 0.0676], ["Se", 0.1495, 0.5659, 0.0026], ["Se", 0.149, 0.5648, 0.1314], ["W", 0.4822, 0.3981, 0.0665], ["Se", 0.149, 0.0647, 0.001], ["Se", 0.1489, 0.0669, 0.1306], ["W", 0.648, 0.731, 0.0668], ["Se", 0.3168, 0.3993, 0.0011], ["Se", 0.3146, 0.3971, 0.131], ["W", 0.8144, 0.0639, 0.0669], ["Se", 0.4822, 0.7322, 0.0019], ["Se", 0.4816, 0.7304, 0.1321], ["W", 0.6482, 0.231, 0.0674], ["Se", 0.3153, 0.8978, 0.002], ["Se", 0.3139, 0.8986, 0.1322], ["W", 0.8158, 0.5663, 0.067], ["Se", 0.4827, 0.2313, 0.0018], ["Se", 0.4813, 0.2313, 0.1318], ["W", 0.9824, 0.8983, 0.0664], ["Se", 0.6491, 0.5651, 0.0018], ["Se", 0.6483, 0.5648, 0.1317], ["W", 0.9818, 0.3975, 0.0666], ["Se", 0.6465, 0.0625, 0.003], ["Se", 0.6486, 0.0645, 0.1323], ["Ga", 0.6359, 0.543, 0.2699], ["Ga", 0.4064, 0.8896, 0.8296], ["O", 0.6995, 0.8741, 0.6343], ["O", 0.7027, 0.4212, 0.836], ["O", 0.0988, 0.6643, 0.3948], ["O", 0.1344, 0.2544, 0.2506], ["Ga", 0.1418, 0.9783, 0.6132], ["O", 0.9101, 0.0283, 0.2734], ["O", 0.0011, 0.8047, 0.436], ["O", 0.3937, 0.2925, 0.8629], ["Ga", 0.2967, 0.8286, 0.5667], ["O", 0.95, 0.1884, 0.531], ["O", 0.9761, 0.8403, 0.6268], ["O", 0.0243, 0.6257, 0.2579], ["Nd", 0.9594, 0.1817, 0.6221], ["O", 0.2703, 0.9208, 0.6189], ["Nd", 0.72, 0.3211, 0.6464], ["Ga", 0.6185, 0.4732, 0.4112], ["Ga", 0.9264, 0.1419, 0.7481], ["O", 0.0882, 0.1666, 0.7786], ["O", 0.9729, 0.4094, 0.894], ["Nd", 0.6947, 0.2289, 0.8002], ["Ga", 0.6071, 0.2779, 0.5126], ["Ga", 0.5973, 0.6933, 0.617], ["Ga", 0.0421, 0.3522, 0.843], ["O", 0.828, 0.7146, 0.7812], ["O", 0.7743, 0.9715, 0.7471], ["Ga", 0.5803, 0.0129, 0.4308], ["O", 0.2984, 0.3867, 0.5143], ["Ga", 0.7989, 0.9678, 0.4179], ["O", 0.2633, 0.997, 0.4071], ["O", 0.8449, 0.6496, 0.5333], ["O", 0.2465, 0.1103, 0.6627], ["O", 0.3949, 0.6025, 0.3188], ["O", 0.236, 0.8846, 0.316], ["O", 0.2428, 0.8737, 0.5056], ["Ga", 0.4761, 0.2968, 0.727], ["O", 0.4306, 0.3365, 0.402], ["O", 0.7067, 0.4327, 0.2483], ["Ga", 0.6327, 0.326, 0.3127], ["O", 0.6972, 0.8458, 0.3635], ["O", 0.9911, 0.0694, 0.6894], ["O", 0.9125, 0.3172, 0.241], ["Nd", 0.3491, 0.296, 0.5929], ["Ga", 0.2414, 0.4903, 0.4784], ["Nd", 0.8989, 0.3458, 0.4012], ["O", 0.0339, 0.3077, 0.3442], ["O", 0.921, 0.9283, 0.8454], ["O", 0.715, 0.7291, 0.2648], ["O", 0.4278, 0.8752, 0.3963], ["Nd", 0.8433, 0.8307, 0.7007], ["O", 0.9296, 0.7686, 0.3245], ["O", 0.5902, 0.6014, 0.8696], ["O", 0.5789, 0.293, 0.5819], ["Ga", 0.4808, 0.5352, 0.718], ["Ga", 0.3404, 0.0391, 0.4742], ["O", 0.6299, 0.4813, 0.3375], ["O", 0.1855, 0.3483, 0.6236], ["Ga", 0.6837, 0.6123, 0.5021], ["O", 0.8541, 0.4477, 0.7504], ["Ga", 0.8392, 0.8788, 0.32], ["O", 0.4675, 0.0745, 0.8305], ["O", 0.1182, 0.0946, 0.57], ["O", 0.7215, 0.2147, 0.8945], ["O", 0.0778, 0.912, 0.7415], ["Nd", 0.4812, 0.6956, 0.3984], ["O", 0.1457, 0.6581, 0.5678], ["Ga", 0.9254, 0.3319, 0.5253], ["O", 0.896, 0.5557, 0.64], ["Ga", 0.6009, 0.9596, 0.6259], ["Ga", 0.5477, 0.4435, 0.8413], ["Ga", 0.5186, 0.7785, 0.5174], ["Nd", 0.2712, 0.3664, 0.3342], ["Ga", 0.3277, 0.072, 0.337], ["O", 0.133, 0.5518, 0.6806], ["O", 0.5031, 0.919, 0.688], ["Ga", 0.0171, 0.8496, 0.809], ["Ga", 0.1012, 0.0796, 0.2614], ["O", 0.2235, 0.1396, 0.3174], ["Nd", 0.334, 0.9711, 0.7082], ["Nd", 0.0356, 0.6605, 0.488], ["Ga", 0.0524, 0.9792, 0.4214], ["O", 0.5697, 0.2036, 0.7192], ["O", 0.7577, 0.1101, 0.4086], ["O", 0.8178, 0.5207, 0.414], ["Ga", 0.8579, 0.6693, 0.6039], ["O", 0.6381, 0.6376, 0.4364], ["O", 0.7121, 0.641, 0.6428], ["O", 0.2869, 0.4731, 0.4121], ["O", 0.1711, 0.0084, 0.8474], ["Ga", 0.0453, 0.5488, 0.62], ["O", 0.5266, 0.1071, 0.4723], ["Ga", 0.0699, 0.0958, 0.8447], ["Ga", 0.2519, 0.8266, 0.3818], ["O", 0.599, 0.7153, 0.7392], ["O", 0.1317, 0.2671, 0.8762], ["Ga", 0.8827, 0.4607, 0.2647], ["Ga", 0.3455, 0.1343, 0.8312], ["O", 0.893, 0.2184, 0.8101], ["Ga", 0.338, 0.2971, 0.4629], ["O", 0.9397, 0.3764, 0.5944], ["Ga", 0.5872, 0.8718, 0.7364], ["O", 0.5072, 0.1585, 0.3281], ["O", 0.0108, 0.6856, 0.8263], ["O", 0.4753, 0.8621, 0.5714], ["O", 0.3015, 0.4606, 0.7339], ["O", 0.4748, 0.3907, 0.6707], ["O", 0.1092, 0.4986, 0.7967], ["Ga", 0.9739, 0.2175, 0.2834], ["O", 0.1569, 0.1496, 0.4528], ["Ga", 0.0371, 0.1036, 0.5087], ["O", 0.9537, 0.0038, 0.3724], ["O", 0.7241, 0.1341, 0.6195], ["Ga", 0.1673, 0.6755, 0.8204], ["O", 0.621, 0.8886, 0.4639], ["O", 0.5615, 0.898, 0.8063], ["O", 0.3576, 0.6738, 0.4857], ["Nd", 0.6918, 0.7896, 0.8288], ["Ga", 0.2553, 0.4849, 0.6698], ["Ga", 0.9368, 0.6794, 0.3823], ["O", 0.0605, 0.4555, 0.4794], ["O", 0.4354, 0.6047, 0.6489], ["O", 0.5416, 0.4498, 0.7678], ["O", 0.8069, 0.3615, 0.3253], ["Ga", 0.0723, 0.7968, 0.2768], ["O", 0.0863, 0.9281, 0.2338], ["O", 0.5951, 0.6801, 0.5447], ["Ga", 0.012, 0.4482, 0.734], ["O", 0.2927, 0.7516, 0.8717], ["O", 0.5998, 0.4265, 0.4855], ["O", 0.3736, 0.1905, 0.5101], ["O", 0.2779, 0.8173, 0.7737], ["Ga", 0.1493, 0.0981, 0.7247], ["O", 0.4527, 0.4376, 0.2587], ["O", 0.9328, 0.2778, 0.7049], ["O", 0.7836, 0.3233, 0.4914], ["Ga", 0.8369, 0.5614, 0.7977], ["O", 0.3254, 0.1525, 0.7583], ["O", 0.9055, 0.9602, 0.4719], ["H", 0.7405, 0.7665, 0.2303], ["H", 0.4332, 0.6391, 0.2855], ["H", 0.9628, 0.334, 0.2089], ["H", 0.4191, 0.4117, 0.2237], ["H", 0.8137, 0.2921, 0.9022], ["H", 0.0338, 0.4668, 0.9208], ["H", 0.6584, 0.2323, 0.9131], ["H", 0.2315, 0.3082, 0.8739]]}, "definitions": "The barrier for holes is the channel's valence edge less the insulator's, and that for electrons is the insulator's conduction edge less the channel's. By our own rule, the glass's valence edge passes over one filled level for every 20 anions, which in oxides usually puts it 0.2 to 0.7 eV under the highest, and with nitrogen can put it further. Its conduction edge passes over up to as many empty levels that are spread over fewer than ten atoms.", "run_times": ["r²SCAN and HSE06 on the channel in our DFT code, 2 runs (3 to 12 atoms): 24 to 45 s each on 16 vCPUs (AMD EPYC, Intel Xeon).", "melt, quench and vibrations of the glass with PET-MAD, 6 runs (115 atoms): 2,088 to 3,039 s each on 4 vCPUs (AMD EPYC).", "r²SCAN relaxation of the glass in our DFT code, 6 runs (115 atoms): 258 to 354 s each on 16 vCPUs (AMD EPYC, Intel Xeon).", "levels of the glass in our DFT code, once with HSE06 and twice with dielectric-dependent PBE0, 6 runs (115 atoms): 352 to 759 s each on 16 vCPUs (AMD EPYC, Intel Xeon).", "melt and quench of the film with PET-MAD, 16 runs (147 atoms): 2,520 to 6,154 s each on 4 vCPUs (AMD EPYC).", "relaxation of the sheet on the film with PET-MAD and D3, 16 runs (183 atoms): 361 to 1,221 s each on 4 vCPUs (AMD EPYC, Intel Xeon).", "r²SCAN+rVV10 relaxation of the stack in our DFT code, 16 runs (183 atoms): 110 to 322 s each on 16 vCPUs (AMD EPYC, Intel Xeon)."]}